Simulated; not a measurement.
{"formula": "La3ScIn12", "space_group": "P4/mmm", "property": "electric field gradients and quadrupole couplings", "method": {"name": "r²SCAN", "program": "dft", "known_error": "In our tests on 74 crystals, 83 quadrupole couplings of various elements lay typically 10% from the measured ones, and within 25% four times in five, though small ones can be far off."}, "notes": ["The gradients are for atoms at rest. Vzz is the tensor's principal value of largest size. A coupling is the size of eQVzz/h, for the isotope's tabulated quadrupole moment Q (Stone, IAEA, INDC(NDS)-0833, 2021). A site's number counts its element's sites in the structure's order.", "Spin–orbit coupling is left out, which can move the gradients at and beside In. In our tests it moved some heavy elements' by next to nothing, and Bi's in Bi₂Se₃ by over half."], "caution": "Some of these results are doubtful; see the notes after them.", "values": {"sites": {"La1": {"Vzz_1e21_V_per_m2": 1.23, "asymmetry": 0.0, "isotope": "139La", "quadrupole_coupling_size_MHz": 6.11, "highest_NQR_line_MHz": 1.31}, "La2": {"Vzz_1e21_V_per_m2": 1.7, "asymmetry": 0.0, "isotope": "139La", "quadrupole_coupling_size_MHz": 8.46, "highest_NQR_line_MHz": 1.81}, "Sc": {"Vzz_1e21_V_per_m2": -1.43, "asymmetry": 0.0, "isotope": "45Sc", "quadrupole_coupling_size_MHz": 7.6, "highest_NQR_line_MHz": 1.63}, "In1": {"Vzz_1e21_V_per_m2": 12.4, "asymmetry": 0.0, "Vzz_axis": "along c", "isotope": "115In", "quadrupole_coupling_size_MHz": 231, "highest_NQR_line_MHz": 38.5}, "In2": {"Vzz_1e21_V_per_m2": 8.38, "asymmetry": 0.0, "Vzz_axis": "along c", "isotope": "115In", "quadrupole_coupling_size_MHz": 156, "highest_NQR_line_MHz": 26.1}, "In3": {"Vzz_1e21_V_per_m2": 11.6, "asymmetry": 0.0, "Vzz_axis": "along c", "isotope": "115In", "quadrupole_coupling_size_MHz": 217, "highest_NQR_line_MHz": 36.1}, "In4": {"Vzz_1e21_V_per_m2": 11.1, "asymmetry": 0.14, "Vzz_axis": "at right angles to c", "isotope": "115In", "quadrupole_coupling_size_MHz": 207, "highest_NQR_line_MHz": 34.4}, "In5": {"Vzz_1e21_V_per_m2": 11.5, "asymmetry": 0.09, "Vzz_axis": "at right angles to c", "isotope": "115In", "quadrupole_coupling_size_MHz": 215, "highest_NQR_line_MHz": 35.8}}}, "structure": {"cell": {"a": 4.717, "c": 18.721}, "sites": [["La", "1a", 0, 0, 0], ["La", "2g", 0, 0, 0.2589], ["Sc", "1b", 0, 0, 0.5], ["In", "1c", 0.5, 0.5, 0], ["In", "1d", 0.5, 0.5, 0.5], ["In", "2h", 0.5, 0.5, 0.253], ["In", "4i", 0, 0.5, 0.1291], ["In", "4i", 0, 0.5, 0.3864]], "relaxed_in": "r²SCAN", "starting_structure": "a calculated one from the Alexandria database"}, "ground_state": {"method": "r²SCAN", "program": "dft", "energy_above_hull_meV_per_atom": 11, "magnetic_order": "none"}, "notes_on_the_results": {"notes": ["By Löwdin's projections, In1's p orbital along the axis of Vzz holds 0.52 electrons, and the two across it 0.68 each on average; In3's p orbital along the axis of Vzz holds 0.54 electrons, and the two across it 0.68 each on average; In5's p orbital along the axis of Vzz holds 0.55 electrons, and the two across it 0.72 each on average. These counts move charge from anions to cations, so they compare only between sites with like neighbours, and to about 0.03 electron. In our tests an imbalance of under 0.2 electron followed the gradient poorly.", "At La1, La2 and Sc, a coarser mesh of k-points may change the gradient by up to a quarter, or by 0.04 × 10²¹ V/m² where it is small."]}, "run_times": {"this_property": ["r²SCAN single point with electric field gradients, 2 runs (16 atoms): 13 s (256 k-points) and 18 s (484 k-points) on 16 vCPUs (AMD EPYC).", "r²SCAN single point (16 atoms, 512 k-points): 32 s on 16 vCPUs (AMD EPYC).", "Together these used 17 vCPU-minutes."]}}